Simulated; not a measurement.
{"formula": "La2Pt4GaP3", "space_group": "P-4m2", "property": "plasma frequency and Fermi velocity", "method": {"name": "r²SCAN", "program": "The DFT code and BoltzTraP2 26.3.1", "known_error": "In our tests on 28 metals, its plasma frequencies missed the measured ones by 13% in the median and were mostly too high, most of all in the magnets Fe and FeSn, at 1.7 and 2.6 times the measured."}, "notes": ["BoltzTraP2 interpolated the bands from 720 irreducible k-points. The sums over the Fermi surface are at 300 K, without spin–orbit coupling. The plasma frequency is Drude's, unscreened. All electrons are taken to have one mean free path λ, which isn't calculated. Correlations that make electrons heavier are left out."], "structure": {"cell": {"a": 4.297, "c": 9.884}, "sites": [["La", "2g", 0, 0.5, 0.247], ["Pt", "1a", 0, 0, 0], ["Pt", "1b", 0.5, 0.5, 0], ["Pt", "2g", 0, 0.5, 0.6267], ["Ga", "1c", 0.5, 0.5, 0.5], ["P", "1d", 0, 0, 0.5], ["P", "2g", 0, 0.5, 0.8686]], "relaxed_in": "r²SCAN", "starting_structure": "a calculated one from the Alexandria database"}, "values": {"plasma_frequency_eV": 4.07, "rms_fermi_velocity_1e5_m_per_s": 5.78, "resistivity_times_mean_free_path_1e-16_ohm_m2": 17.8, "lowest_plasma_frequency_eV": 3.28, "highest_plasma_frequency_eV": 4.41, "resistivity_times_mean_free_path_along_best_axis_1e-16_ohm_m2": 15.0, "resistivity_times_mean_free_path_along_worst_axis_1e-16_ohm_m2": 28.4}, "ground_state": {"method": "r²SCAN", "program": "dft", "energy_above_hull_meV_per_atom": 109, "magnetic_order": "none"}, "notes_on_the_results": {"notes": ["The plasma frequency is 4.41 eV in the ab plane and 3.28 along c, with a root mean square of 4.07. On their own k-mesh, these sums have 0.35 states per eV and atom at the Fermi level.", "The resistivity times λ is 15.0 × 10⁻¹⁶ Ω m² in the ab plane and 28.4 along c, with a harmonic mean of 17.8."]}, "run_times": {"this_property": ["r²SCAN single point with band energies (10 atoms, 256 k-points, bands at 50 k-points): 33 s on 4 vCPUs (Intel Xeon).", "r²SCAN single point with band energies, 6 runs (10 atoms, 256 k-points): from 25 s (bands at 288 k-points) to 55 s (bands at 320 k-points) on 16 vCPUs (Intel Xeon), summing to 4.2 min.", "BoltzTraP2, band interpolation and Boltzmann transport, 4 runs (10 atoms, 5 bands): from 4 s (50 irreducible k-points) to 6 s (720 irreducible k-points) on 4 vCPUs (AMD EPYC), summing to 19 s.", "Together these used 71 vCPU-minutes."]}}